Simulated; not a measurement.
{"material": "amorphous SiO₂/largely crystalline HfO₂ with an oxide layer of 50% C and 50% Y", "family": "dipole layers between amorphous silica and largely crystalline hafnia", "design": {"dopant": "Y", "codopant": "C", "share": 50}, "added_cations_1e14_per_cm2": {"C": 3.63, "Y": 3.63}, "method": "Learned potentials made this structure. NEP89 quenched the two films, and PET-MAD relaxed them, and then, with every mass set to 25 u, melted the middle of the stack at 5000 K, held it at 3200 K for 4.5 ps, cooled it to 1400 K in 9 ps and then to 100 K, and relaxed it. r²SCAN at 500 eV (PAW, Γ point, dipole correction) then relaxed it for up to 12 steps, towards 0.12 eV/Å. Atoms tagged 0 stayed where the potentials put them, and those tagged 2 moved as one body. The undoped stacks' and crystalline oxides' values were calculated beforehand in the DFT code, with the same PAW files. A threshold shift is the vacuum step of a blank, which is the same stack with a layer of HfO₂, less this stack's. In trials with C alone, no chain of bonds joined the silica to the hafnia in 12 of 16 cells. The shift of such a cell is that of two separate faces with the oxide between them, and not of a bonded gate stack. About half of the carbon was free CO₂.", "check_against_measurements": "This method missed its check: for six elements, differences between mean shifts were 0.32 V off, where 0.25 was allowed and predicting no change gives 0.44. That supports a large change's direction, and not its size. The other quantities are unchecked. No measured shift was compared for C. Measured with Y alone, in other stacks: −0.14 V for 0.1 nm of its oxide, and −0.22 V for 0.7 nm (Zheng et al., IEEE Transactions on Electron Devices, 2022).", "limits": "There is no silicon channel, gate metal or fixed charge, and the layer was put at the interface by hand. The potentials have no explicit long-range electrostatics. PET-MAD's energies favour large dipoles more than r²SCAN's do, so it probably exaggerates differences between layers. The slab's free faces can set its gap. The melt's height is fixed by an assumed volume for each oxide, which the added thickness mostly repeats.", "note": "This is one small glass. Its step scatters from glass to glass by 0.6 to 1.2 V, depending on the layer, so only the mean of many is a prediction. A state's shares are as the DFT code divides it among the atoms, and another division would give other shares.", "zero_of_the_shifts": "The blank only adds HfO₂ to HfO₂, which should shift nothing, yet its vacuum step lies 0.26 ± 0.05 V from that of the stack with no layer, for an unknown cause. So the zero of these shifts is unsure by about that much, and those from the blank were mostly more negative than the measured ones.", "threshold_shift_of_all_cells_V": {"mean": -0.481, "standard_error": 0.088, "cells": 124, "mean_from_the_stack_with_no_layer": -0.215}, "r2SCAN": {"vacuum_step_hafnia_less_silica_eV": 0.087, "slab_gap_eV": 3.277, "highest_filled_state_shares": {"O": 0.94, "Si": 0.0, "Hf": 0.05, "C": 0.0, "Y": 0.01}, "lowest_empty_state_shares": {"O": 0.6, "Si": 0.35, "Hf": 0.01, "C": 0.02, "Y": 0.02}, "threshold_shift_V": -1.783, "largest_force_left_eV_per_angstrom": 0.167, "dopants": {"C": {"effective_coordination_number": 2.48, "oxygen_bond_angstrom": 1.222, "share_of_its_oxygens_on_Si": 0.1, "share_of_its_oxygens_on_Hf": 0.2}, "Y": {"effective_coordination_number": 5.22, "oxygen_bond_angstrom": 2.236, "share_of_its_oxygens_on_Si": 0.25, "share_of_its_oxygens_on_Hf": 0.55}}, "Si_O_Si_bridges": 45, "oxygens_on_one_Si": 5, "O_O_bonds": 0}, "structure_from_the_learned_potentials": {"cell_angstrom": [10.5, 10.5, 30.0], "elements": "O O O O O Si Si O O O O O O O Si O O Si O O O Si Si Si Si O O Si O O O Si O Si O O O O O O O Si O O O Si O Si O O Si Si O O Si O Si O O Si Si O O O Si O Si O O Si O Si O O O O Hf Hf O Hf Hf O O O O O O O O Hf O O Hf Hf O Hf O Hf Hf O O O Hf O Hf Hf O Hf O Hf O O O O Hf O Hf Hf O Hf O Hf O Hf O O O O O O O O O O O O O O O Hf Hf Hf O O C Y O O C Y O Y O O O O C C O O O O O O Y O", "tags": "0001000011000001111000010111010011111001001001101011111011010011100111102112122122111112222121222111112112221121221212221112111222121122212121121111111111111111111111", "positions_angstrom": [[8.595, 2.858, 5.392], [7.49, 2.323, 7.703], [4.572, 2.184, 7.987], [5.558, 7.094, 12.057], [8.938, 7.068, 8.644], [7.246, 3.088, 6.294], [4.482, 1.883, 6.398], [7.182, 4.684, 6.576], [7.846, 3.676, 12.54], [3.857, 0.453, 9.958], [0.291, 10.341, 8.057], [3.583, 8.041, 5.941], [9.866, 8.601, 6.351], [5.073, 6.066, 6.505], [10.054, 2.414, 5.995], [10.078, 4.758, 11.708], [1.61, 6.428, 12.213], [4.934, 1.62, 9.64], [4.576, 2.828, 10.724], [5.875, 2.416, 5.714], [7.478, 7.368, 6.542], [3.532, 6.531, 6.545], [8.811, 2.454, 8.625], [5.876, 8.31, 11.13], [6.568, 6.095, 7.079], [8.708, 3.532, 9.828], [2.51, 8.769, 10.856], [3.695, 4.044, 11.256], [2.935, 6.519, 8.065], [3.519, 5.036, 10.021], [10.207, 0.818, 5.657], [3.209, 9.513, 6.528], [3.994, 4.978, 12.662], [9.811, 8.969, 11.676], [0.646, 8.98, 12.679], [2.169, 3.775, 11.876], [8.984, 1.12, 9.539], [2.65, 5.409, 5.731], [6.499, 6.269, 8.7], [6.398, 1.093, 10.339], [4.184, 0.282, 6.153], [2.167, 3.931, 6.272], [0.986, 5.83, 9.746], [8.343, 9.506, 8.17], [10.048, 2.59, 7.605], [7.693, 6.755, 9.668], [6.147, 3.076, 14.64], [9.527, 10.202, 9.067], [7.805, 5.645, 10.816], [0.786, 3.398, 5.569], [2.322, 4.978, 12.993], [2.092, 8.247, 12.35], [10.294, 9.451, 10.239], [4.869, 8.512, 9.878], [0.287, 6.095, 11.176], [2.064, 4.099, 7.906], [3.538, 9.378, 9.692], [1.947, 4.876, 14.482], [1.741, 9.798, 5.933], [8.567, 4.311, 11.247], [8.673, 8.107, 7.375], [3.147, 9.31, 8.131], [9.77, 7.326, 11.432], [5.945, 9.686, 12.011], [7.058, 0.322, 11.737], [3.262, 2.797, 5.867], [2.335, 5.307, 8.977], [7.319, 8.141, 10.389], [7.144, 1.323, 12.996], [7.623, 2.655, 13.812], [8.516, 9.934, 11.954], [0.245, 10.005, 6.467], [3.909, 2.75, 24.541], [5.019, 2.767, 20.952], [1.685, 10.125, 15.843], [1.467, 2.749, 24.601], [8.994, 1.158, 20.308], [2.617, 4.499, 24.176], [9.117, 7.998, 22.587], [3.406, 7.831, 17.302], [0.028, 6.248, 23.077], [9.158, 9.754, 24.537], [5.013, 9.749, 20.704], [5.023, 6.242, 20.935], [2.435, 6.28, 20.654], [4.144, 6.426, 16.083], [2.328, 4.547, 18.826], [9.157, 2.753, 24.54], [6.716, 2.751, 24.594], [2.616, 0.998, 24.175], [6.396, 1.001, 22.776], [5.05, 4.488, 18.976], [7.863, 4.5, 24.168], [3.621, 4.559, 20.473], [1.467, 9.747, 24.6], [0.03, 2.75, 23.071], [9.119, 1.007, 22.583], [1.098, 2.822, 19.056], [3.379, 0.965, 20.532], [7.752, 6.128, 20.569], [2.052, 0.984, 18.945], [2.473, 2.814, 20.667], [2.616, 7.997, 24.177], [2.215, 8.145, 18.907], [1.012, 6.372, 19.057], [5.278, 6.251, 23.067], [6.392, 4.501, 22.777], [7.863, 8.0, 24.169], [4.491, 2.85, 16.101], [6.239, 2.714, 19.354], [3.869, 1.001, 22.589], [10.265, 6.193, 20.928], [6.716, 6.251, 24.592], [3.909, 9.753, 24.546], [8.956, 7.909, 20.368], [3.868, 8.005, 22.59], [3.433, 8.056, 20.554], [7.866, 1.001, 24.166], [1.145, 1.0, 22.785], [0.032, 9.748, 23.07], [9.674, 9.8, 20.77], [8.962, 4.473, 20.406], [10.314, 2.758, 20.886], [5.279, 2.75, 23.068], [7.58, 4.269, 18.772], [9.957, 7.568, 18.769], [10.253, 4.551, 18.753], [1.143, 4.501, 22.79], [1.469, 6.248, 24.608], [3.912, 6.251, 24.544], [1.276, 1.821, 10.177], [6.717, 9.751, 24.595], [4.727, 7.655, 18.825], [2.507, 9.758, 21.011], [9.114, 4.507, 22.584], [3.865, 4.505, 22.587], [9.158, 6.25, 24.548], [9.722, 1.898, 18.547], [1.144, 7.995, 22.788], [5.826, 9.753, 18.909], [5.278, 9.752, 23.071], [6.293, 6.182, 19.214], [7.732, 2.754, 20.747], [6.394, 8.002, 22.778], [7.312, 6.185, 16.132], [3.217, 1.12, 17.179], [6.845, 6.643, 15.027], [1.749, 6.5, 17.121], [0.546, 10.11, 15.559], [2.727, 4.67, 16.549], [8.257, 5.333, 16.112], [4.917, 6.757, 14.011], [6.817, 6.595, 17.248], [4.707, 1.234, 18.84], [9.938, 10.085, 15.282], [6.584, 2.703, 16.842], [0.773, 1.694, 11.212], [5.763, 2.869, 15.889], [1.687, 2.752, 17.025], [0.255, 1.544, 12.24], [7.181, 8.349, 19.396], [3.156, 8.109, 13.492], [7.222, 0.737, 19.207], [8.721, 2.597, 14.938], [8.901, 3.46, 17.016], [4.377, 9.65, 17.197]]}, "structure_after_r2SCAN": {"cell_angstrom": [10.5, 10.5, 30.0], "elements": "O O O O O Si Si O O O O O O O Si O O Si O O O Si Si Si Si O O Si O O O Si O Si O O O O O O O Si O O O Si O Si O O Si Si O O Si O Si O O Si Si O O O Si O Si O O Si O Si O O O O Hf Hf O Hf Hf O O O O O O O O Hf O O Hf Hf O Hf O Hf Hf O O O Hf O Hf Hf O Hf O Hf O O O O Hf O Hf Hf O Hf O Hf O Hf O O O O O O O O O O O O O O O Hf Hf Hf O O C Y O O C Y O Y O O O O C C O O O O O O Y O", "tags": "0001000011000001111000010111010011111001001001101011111011010011100111102112122122111112222121222111112112221121221212221112111222121122212121121111111111111111111111", "positions_angstrom": [[8.595, 2.858, 5.392], [7.49, 2.323, 7.703], [4.572, 2.184, 7.987], [5.323, 6.958, 11.724], [8.938, 7.068, 8.644], [7.246, 3.088, 6.294], [4.482, 1.883, 6.398], [7.182, 4.684, 6.576], [7.775, 3.566, 12.31], [3.751, 0.513, 9.965], [0.291, 10.341, 8.057], [3.583, 8.041, 5.941], [9.866, 8.601, 6.351], [5.073, 6.066, 6.505], [10.054, 2.414, 5.995], [10.077, 4.766, 11.687], [1.62, 6.459, 12.165], [4.899, 1.609, 9.63], [4.629, 2.84, 10.707], [5.875, 2.416, 5.714], [7.478, 7.368, 6.542], [3.532, 6.531, 6.545], [8.811, 2.454, 8.625], [5.801, 8.249, 10.997], [6.568, 6.095, 7.079], [8.76, 3.599, 9.738], [2.506, 8.772, 10.827], [3.724, 4.056, 11.216], [2.935, 6.519, 8.065], [3.559, 5.033, 9.967], [10.207, 0.818, 5.657], [3.209, 9.513, 6.528], [3.955, 4.957, 12.642], [9.77, 8.959, 11.664], [0.6, 8.991, 12.654], [2.166, 3.784, 11.732], [8.97, 1.123, 9.538], [2.65, 5.409, 5.731], [6.499, 6.269, 8.7], [6.329, 0.957, 10.272], [4.184, 0.282, 6.153], [2.167, 3.931, 6.272], [0.983, 5.828, 9.729], [8.343, 9.506, 8.17], [10.048, 2.59, 7.605], [7.696, 6.752, 9.657], [6.004, 3.172, 14.273], [9.527, 10.202, 9.067], [7.819, 5.659, 10.804], [0.786, 3.398, 5.569], [2.282, 4.934, 12.91], [2.051, 8.276, 12.32], [10.281, 9.46, 10.241], [4.894, 8.651, 9.736], [0.287, 6.108, 11.16], [2.064, 4.099, 7.906], [3.505, 9.43, 9.682], [1.734, 4.758, 14.32], [1.741, 9.798, 5.933], [8.589, 4.318, 11.176], [8.673, 8.107, 7.375], [3.147, 9.31, 8.131], [9.756, 7.325, 11.393], [5.89, 9.534, 12.01], [6.962, 0.204, 11.684], [3.262, 2.797, 5.867], [2.335, 5.307, 8.977], [7.296, 8.131, 10.364], [6.96, 1.241, 12.891], [7.471, 2.61, 13.592], [8.458, 9.899, 11.92], [0.245, 10.005, 6.467], [3.581, 2.809, 23.971], [4.695, 2.878, 20.372], [1.306, 9.599, 15.858], [1.139, 2.808, 24.032], [8.647, 1.21, 19.769], [2.288, 4.558, 23.606], [8.788, 8.057, 22.017], [3.066, 7.904, 16.739], [-0.3, 6.307, 22.507], [8.829, 9.813, 23.967], [4.665, 9.805, 20.129], [4.711, 6.258, 20.349], [2.117, 6.353, 20.124], [4.011, 6.439, 15.692], [1.92, 4.596, 18.391], [8.828, 2.812, 23.97], [6.387, 2.81, 24.024], [2.287, 1.057, 23.605], [6.068, 1.06, 22.206], [4.621, 4.553, 18.3], [7.534, 4.559, 23.598], [3.292, 4.603, 19.934], [1.139, 9.806, 24.03], [-0.298, 2.809, 22.501], [8.791, 1.066, 22.014], [0.788, 2.826, 18.556], [3.038, 0.966, 19.987], [7.423, 6.212, 20.002], [1.698, 0.968, 18.416], [2.156, 2.825, 20.134], [2.288, 8.056, 23.607], [1.904, 8.213, 18.346], [0.703, 6.428, 18.529], [4.95, 6.31, 22.497], [6.064, 4.56, 22.208], [7.535, 8.059, 23.599], [4.247, 2.808, 15.576], [5.899, 2.749, 18.797], [3.54, 1.06, 22.02], [9.937, 6.256, 20.35], [6.388, 6.31, 24.023], [3.581, 9.812, 23.977], [8.639, 7.975, 19.791], [3.539, 8.064, 22.02], [3.117, 8.116, 19.995], [7.537, 1.06, 23.597], [0.816, 1.059, 22.216], [-0.297, 9.807, 22.5], [9.335, 9.856, 20.197], [8.617, 4.547, 19.879], [9.976, 2.814, 20.333], [4.95, 2.809, 22.498], [7.195, 4.361, 18.256], [9.658, 7.642, 18.187], [9.904, 4.587, 18.22], [0.814, 4.56, 22.22], [1.141, 6.307, 24.038], [3.584, 6.31, 23.974], [1.215, 1.843, 10.093], [6.389, 9.81, 24.025], [4.416, 7.731, 18.258], [2.15, 9.783, 20.472], [8.786, 4.565, 22.015], [3.537, 4.564, 22.017], [8.829, 6.309, 23.979], [9.413, 1.917, 18.018], [0.816, 8.054, 22.218], [5.509, 9.796, 18.336], [4.95, 9.81, 22.502], [5.964, 6.242, 18.653], [7.398, 2.818, 20.18], [6.066, 8.061, 22.208], [7.279, 6.37, 15.654], [2.872, 1.095, 16.655], [6.942, 6.991, 14.567], [1.538, 6.488, 16.615], [0.131, 9.483, 15.781], [2.69, 4.655, 16.31], [8.133, 5.435, 15.597], [4.93, 6.936, 13.81], [6.706, 6.708, 16.746], [4.354, 1.272, 18.287], [9.497, 9.402, 15.652], [6.296, 2.682, 16.45], [0.739, 1.726, 11.145], [5.518, 2.869, 15.471], [1.501, 2.79, 16.576], [0.24, 1.584, 12.184], [6.865, 8.42, 18.842], [3.107, 8.246, 13.472], [6.877, 0.792, 18.683], [8.585, 2.53, 14.678], [8.627, 3.536, 16.626], [4.129, 9.692, 16.614]]}, "run_times": ["melt and quench of 2 cells with the learned potential PET-MAD, 64 runs (166 atoms): 2,106 to 6,745 s each on 4 vCPUs (AMD EPYC, Intel Xeon).", "r²SCAN relaxation, 125 runs (166 atoms): 161 to 999 s each on 16 vCPUs (AMD EPYC, Intel Xeon).", "HSE06 single point, 4 runs (166 atoms): 435 to 1,223 s each on 16 vCPUs (AMD EPYC, Intel Xeon)."]}